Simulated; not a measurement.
{"material": "amorphous Dy₀.₇Hf₀.₃O₁.₆₅ on monolayer MoS₂", "family": "amorphous insulators on monolayer channels", "design": {"channel": "MoS2", "host": "Dy", "guest": "Hf", "share": 0.3, "nitrogen": 0}, "what": "one periodic stack of partly crystallised Dy₀.₇Hf₀.₃O₁.₆₅ and monolayer MoS₂, with two interfaces", "formula": "Dy28Hf12Mo12H8O70S24", "method": "A stack is periodic, with one perfect trigonal prismatic sheet of 12 formula units between the two faces of a film of the insulator. The film was melted and quenched alone by the learned potential PET-MAD, with every mass set to 25 u, and four hydrogens on each face, which extra anions balance (two H₂O in an oxide). Restraints kept it within 21 Å, the anions apart, and each hydrogen on an anion near its face. That potential, with D3's dispersion, laid the sheet on the film and set the stack's height. Then r²SCAN+rVV10 relaxed its atoms for up to about eight steps at Γ, and r²SCAN at one other k-point lined up the sheet and the film's middle by the potentials at their atoms. The insulator's edges are medians over 6 cells of the glass alone, which PET-MAD quenched and r²SCAN relaxed. They are from PBE0 with 1/ε∞ of exact exchange, in one snapshot of PET-MAD's zero-point and 300 K vibrations. The sheet is cut from the 2H crystal, as r²SCAN+rVV10 relaxes that. Its edges are the free sheet's in HSE06, each moved as spin–orbit coupling moves r²SCAN's. The code is our DFT code, but for the crystal, the spin–orbit shifts and the glass's ε∞, which are VASP's.", "check_against_measurements": {"summary": "This method failed its check, against 20 barriers for holes by photoemission on MoS₂ and WS₂ of one or more layers. A change of insulator was 1.31 eV off (root mean square), where 0.5 was allowed and predicting no change gives 1.28. The values were 1.0 eV off, and the worst, one each of TiO₂ and ZnO, 2.5 eV. Three changes of channel on silica were 0.95 eV off, against 0.57. Six conduction edges by internal photoemission were from 0.4 eV too low to 1.4 eV too high. These figures are from before hydrogen was tethered to the anions in the melt. The channel's gap, which the barrier for electrons subtracts, is unchecked, as are the density, the permittivity and the bonds.", "properties": {}}, "known_limit": "Where our DFT code holds a lanthanide's 4f shell in the core, it uses pslibrary's PAW files with an added f projector. That projector was set by agreement with VASP, so a repeat in VASP isn't wholly independent.", "caveats": ["The barriers rest on the dipoles of the film's faces, which the potential and the assumed amount of hydrogen set, and the standard errors leave that out. The potential feels no long-range field, and nothing keeps a film unpolarised. So a stack's barriers are for the film's middle, between faces whose own can differ by 2 eV. An insulator that is grown on a sheet may meet it quite differently, and its screening of the sheet's gap isn't included.", "A stack has a gap if r²SCAN gives it over 0.3 eV at its one k-point. The others are averaged in, and the mean is unsound if they are the majority.", "The learned potential treated Dy as Y. DFT has Dy with its 4f shell in the core, so the edges leave out any 4f levels.", "By our own rule, a cell is partly crystallised if its cations' strongest Bragg peak is over half a perfect crystal's. Glassy ones have 0.15 to 0.4 of it, and some lie between.", "The hybrid's gaps of these glasses can miss those of real films by about 2 eV either way. Silica's is 9.9 eV against a measured 8.9 (Afanas'ev and Stesmans, 2000).", "The quick quench leaves defects in some films, such as molecules of water, or silicon with under four anions."], "this_stack": {"electron_barrier_ev": 3.655, "hole_barrier_ev": 0.127, "r2scan_gap_at_one_k_point_ev": 1.163}, "mean_of_all_stacks": {"electron_barrier_ev": 3.273, "hole_barrier_ev": 0.509, "percent_with_a_gap": 100.0}, "partly_crystallised": true, "strongest_bragg_peak_of_the_cations": 0.522, "closest_pair_across_without_hydrogen": {"atoms": "S–O", "angstrom": 3.11}, "hydrogens_on_no_anion": 0, "oxygens_with_two_or_more_hydrogens": 0, "quench_ps": 14.4, "structure_from_learned_potential": {"lattice_angstrom": [[11.0, 0.0, 0.0], [-5.5, 9.526, 0.0], [0.0, 0.0, 24.534]], "sites_fractional": [["Mo", 0.1546, 0.6633, 0.059], ["S", 0.8228, 0.3301, 0.9957], ["S", 0.8218, 0.3309, 0.1224], ["Mo", 0.3227, 0.9977, 0.0586], ["S", 0.9886, 0.6641, 0.9956], ["S", 0.9871, 0.6613, 0.1224], ["Mo", 0.1525, 0.1627, 0.0598], ["S", 0.8223, 0.8312, 0.9975], ["S", 0.8224, 0.8297, 0.1239], ["Mo", 0.3216, 0.4986, 0.0598], ["S", 0.9872, 0.1628, 0.9965], ["S", 0.9881, 0.1647, 0.1236], ["Mo", 0.4896, 0.8308, 0.0593], ["S", 0.1549, 0.4964, 0.996], ["S", 0.1545, 0.4977, 0.1228], ["Mo", 0.4898, 0.3309, 0.0592], ["S", 0.1543, 0.9971, 0.9958], ["S", 0.1564, 0.9988, 0.122], ["Mo", 0.6555, 0.6639, 0.0599], ["S", 0.3181, 0.3291, 0.998], ["S", 0.3223, 0.3313, 0.1228], ["Mo", 0.8217, 0.9972, 0.0605], ["S", 0.4894, 0.6638, 0.9961], ["S", 0.4889, 0.6647, 0.1228], ["Mo", 0.6559, 0.1637, 0.059], ["S", 0.3225, 0.8304, 0.9957], ["S", 0.3222, 0.8307, 0.1221], ["Mo", 0.8222, 0.4966, 0.0588], ["S", 0.4898, 0.1651, 0.9953], ["S", 0.4891, 0.1642, 0.1221], ["Mo", 0.9885, 0.8296, 0.0597], ["S", 0.6569, 0.4988, 0.9962], ["S", 0.6561, 0.4969, 0.1226], ["Mo", 0.9882, 0.3299, 0.0595], ["S", 0.6565, 0.9969, 0.9964], ["S", 0.6542, 0.9974, 0.1231], ["Dy", 0.0433, 0.1778, 0.7157], ["Dy", 0.5108, 0.1168, 0.3397], ["Hf", 0.7531, 0.8674, 0.4328], ["Dy", 0.7252, 0.5938, 0.508], ["O", 0.6192, 0.3612, 0.5325], ["Dy", 0.9686, 0.6992, 0.4046], ["O", 0.877, 0.02, 0.6555], ["O", 0.085, 0.0845, 0.8665], ["O", 0.0375, 0.0741, 0.2838], ["Hf", 0.2506, 0.3214, 0.5829], ["O", 0.8773, 0.029, 0.4808], ["O", 0.295, 0.9377, 0.6992], ["O", 0.3944, 0.1902, 0.8175], ["O", 0.1465, 0.4347, 0.5539], ["Hf", 0.4279, 0.5659, 0.4537], ["O", 0.1089, 0.825, 0.2268], ["O", 0.3332, 0.3837, 0.5017], ["O", 0.5552, 0.1326, 0.6251], ["Dy", 0.1141, 0.9616, 0.4972], ["O", 0.7382, 0.9408, 0.2698], ["O", 0.702, 0.317, 0.7749], ["O", 0.8765, 0.9046, 0.3668], ["O", 0.0834, 0.8688, 0.5818], ["O", 0.5141, 0.7359, 0.668], ["O", 0.7562, 0.2333, 0.3351], ["O", 0.2646, 0.5698, 0.7196], ["O", 0.6347, 0.0053, 0.7142], ["O", 0.7726, 0.4858, 0.6469], ["O", 0.6747, 0.1417, 0.8589], ["O", 0.6788, 0.9668, 0.3852], ["O", 0.8886, 0.7889, 0.4653], ["O", 0.6512, 0.6596, 0.2973], ["Dy", 0.724, 0.8435, 0.7106], ["O", 0.3196, 0.5134, 0.8337], ["O", 0.8925, 0.2923, 0.4512], ["O", 0.3146, 0.7689, 0.5864], ["Hf", 0.9622, 0.9348, 0.8191], ["Hf", 0.1797, 0.5314, 0.7907], ["O", 0.6819, 0.5183, 0.8275], ["O", 0.0262, 0.5272, 0.3679], ["Hf", 0.5801, 0.5095, 0.3553], ["O", 0.4735, 0.9468, 0.271], ["O", 0.5697, 0.6916, 0.3943], ["Hf", 0.0893, 0.8023, 0.7368], ["Dy", 0.3171, 0.974, 0.6047], ["O", 0.9686, 0.7602, 0.8023], ["O", 0.883, 0.2568, 0.6932], ["Hf", 0.8388, 0.3848, 0.391], ["O", 0.4634, 0.4085, 0.8894], ["O", 0.6053, 0.6289, 0.748], ["O", 0.2161, 0.5169, 0.4435], ["O", 0.2856, 0.0302, 0.3265], ["Dy", 0.4387, 0.2532, 0.4727], ["Dy", 0.0247, 0.4346, 0.6376], ["Dy", 0.5315, 0.795, 0.3234], ["O", 0.6705, 0.9506, 0.5841], ["Hf", 0.3873, 0.9163, 0.4502], ["Dy", 0.4099, 0.4961, 0.6962], ["Dy", 0.7858, 0.1817, 0.7769], ["O", 0.4453, 0.4864, 0.6059], ["O", 0.8647, 0.0103, 0.772], ["O", 0.5189, 0.1309, 0.4291], ["O", 0.79, 0.7292, 0.5832], ["O", 0.6066, 0.7069, 0.4994], ["O", 0.5604, 0.4771, 0.4411], ["Dy", 0.2256, 0.8203, 0.298], ["O", 0.7627, 0.5131, 0.3638], ["Dy", 0.4027, 0.813, 0.722], ["O", 0.8908, 0.7547, 0.6967], ["O", 0.4058, 0.7592, 0.4841], ["Dy", 0.7312, 0.5174, 0.7409], ["Hf", 0.9253, 0.6805, 0.6239], ["Dy", 0.5579, 0.3375, 0.6206], ["O", 0.7708, 0.8255, 0.8652], ["Dy", 0.3507, 0.1578, 0.7329], ["Dy", 0.2355, 0.1875, 0.3481], ["O", 0.4739, 0.3035, 0.3374], ["O", 0.2004, 0.7257, 0.7815], ["O", 0.5176, 0.3667, 0.7049], ["O", 0.0555, 0.6507, 0.6783], ["O", 0.11, 0.0049, 0.7495], ["O", 0.0169, 0.766, 0.3248], ["O", 0.3213, 0.1907, 0.6177], ["O", 0.0985, 0.1398, 0.5441], ["Dy", 0.8151, 0.3498, 0.524], ["Dy", 0.8751, 0.9622, 0.5715], ["O", 0.1631, 0.3375, 0.6521], ["Dy", 0.5002, 0.7387, 0.5789], ["O", 0.0709, 0.2743, 0.3647], ["O", 0.2962, 0.6426, 0.3101], ["O", 0.2604, 0.2949, 0.7503], ["Dy", 0.8609, 0.102, 0.3357], ["Dy", 0.5987, 0.3067, 0.8524], ["O", 0.2057, 0.1418, 0.4356], ["O", 0.3941, 0.8791, 0.3725], ["Dy", 0.2607, 0.2794, 0.8405], ["O", 0.0256, 0.3324, 0.7887], ["O", 0.3402, 0.0313, 0.513], ["Hf", 0.7221, 0.1069, 0.6412], ["O", 0.8531, 0.5114, 0.4607], ["O", 0.9695, 0.5555, 0.567], ["O", 0.5239, 0.8011, 0.7958], ["Dy", 0.1736, 0.633, 0.5201], ["O", 0.8625, 0.2519, 0.5879], ["Dy", 0.5664, 0.6254, 0.8365], ["Hf", 0.1895, 0.4879, 0.363], ["O", 0.1704, 0.8018, 0.4555], ["Dy", 0.8831, 0.822, 0.285], ["Dy", 0.0732, 0.2537, 0.4708], ["O", 0.356, 0.4504, 0.3737], ["H", 0.5009, 0.9697, 0.2335], ["H", 0.064, 0.1046, 0.2467], ["H", 0.1553, 0.8612, 0.1927], ["H", 0.7237, 0.9652, 0.2336], ["H", 0.6842, 0.0967, 0.8908], ["H", 0.7887, 0.8343, 0.9039], ["H", 0.5476, 0.8796, 0.8194], ["H", 0.4444, 0.414, 0.9273]]}, "structure_after_r2scan": {"lattice_angstrom": [[11.0, 0.0, 0.0], [-5.5, 9.526, 0.0], [0.0, 0.0, 24.534]], "sites_fractional": [["Mo", 0.1315, 0.649, 0.06], ["S", 0.7991, 0.3162, 0.996], ["S", 0.7988, 0.3156, 0.1236], ["Mo", 0.2994, 0.9831, 0.0595], ["S", 0.9657, 0.6491, 0.9959], ["S", 0.9652, 0.6485, 0.1241], ["Mo", 0.1309, 0.1486, 0.06], ["S", 0.7987, 0.8156, 0.9972], ["S", 0.8001, 0.816, 0.1243], ["Mo", 0.2986, 0.4829, 0.0607], ["S", 0.9647, 0.1485, 0.9961], ["S", 0.9654, 0.1494, 0.124], ["Mo", 0.4656, 0.8157, 0.0603], ["S", 0.1324, 0.4825, 0.9965], ["S", 0.1313, 0.4826, 0.1239], ["Mo", 0.4655, 0.3159, 0.0603], ["S", 0.1316, 0.9823, 0.9959], ["S", 0.1331, 0.9834, 0.1226], ["Mo", 0.6321, 0.649, 0.0609], ["S", 0.2965, 0.3151, 0.9975], ["S", 0.2983, 0.3154, 0.124], ["Mo", 0.7992, 0.9828, 0.0605], ["S", 0.4659, 0.6489, 0.9967], ["S", 0.4653, 0.6494, 0.1244], ["Mo", 0.6323, 0.1495, 0.0598], ["S", 0.2991, 0.8156, 0.9964], ["S", 0.2984, 0.8164, 0.1236], ["Mo", 0.7999, 0.4829, 0.06], ["S", 0.4663, 0.1507, 0.9957], ["S", 0.4657, 0.1491, 0.1235], ["Mo", 0.9659, 0.815, 0.0601], ["S", 0.6335, 0.4835, 0.9972], ["S", 0.6325, 0.4818, 0.1241], ["Mo", 0.9653, 0.3155, 0.06], ["S", 0.6325, 0.9821, 0.9966], ["S", 0.6321, 0.983, 0.124], ["Dy", 0.0457, 0.1887, 0.7137], ["Dy", 0.5317, 0.1081, 0.3509], ["Hf", 0.7583, 0.8693, 0.4344], ["Dy", 0.7427, 0.595, 0.5096], ["O", 0.622, 0.3619, 0.5298], ["Dy", 0.9926, 0.6947, 0.4098], ["O", 0.8779, 0.025, 0.6556], ["O", 0.0894, 0.0994, 0.8672], ["O", 0.0501, 0.0721, 0.2861], ["Hf", 0.2527, 0.326, 0.581], ["O", 0.8874, 0.0275, 0.4802], ["O", 0.2943, 0.9452, 0.6984], ["O", 0.3958, 0.1985, 0.8145], ["O", 0.1449, 0.4306, 0.5469], ["Hf", 0.444, 0.5813, 0.4619], ["O", 0.0726, 0.8163, 0.2351], ["O", 0.3414, 0.384, 0.4995], ["O", 0.553, 0.134, 0.623], ["Dy", 0.1148, 0.9684, 0.4948], ["O", 0.7612, 0.9404, 0.2692], ["O", 0.6936, 0.3157, 0.7719], ["O", 0.8783, 0.9126, 0.3682], ["O", 0.0788, 0.8794, 0.5821], ["O", 0.519, 0.7432, 0.6676], ["O", 0.7646, 0.2316, 0.3319], ["O", 0.2719, 0.5781, 0.7183], ["O", 0.6352, 0.0121, 0.7127], ["O", 0.7769, 0.489, 0.6476], ["O", 0.6944, 0.1672, 0.8615], ["O", 0.674, 0.9601, 0.3841], ["O", 0.8949, 0.7835, 0.4621], ["O", 0.6619, 0.6595, 0.3005], ["Dy", 0.7235, 0.8504, 0.7127], ["O", 0.3224, 0.5207, 0.8328], ["O", 0.8996, 0.2839, 0.442], ["O", 0.3169, 0.7775, 0.5884], ["Hf", 0.972, 0.9515, 0.8179], ["Hf", 0.1843, 0.5388, 0.7881], ["O", 0.689, 0.5253, 0.8271], ["O", 0.0435, 0.5267, 0.3624], ["Hf", 0.5886, 0.5092, 0.3608], ["O", 0.5001, 0.9462, 0.2789], ["O", 0.562, 0.6818, 0.3953], ["Hf", 0.0932, 0.8118, 0.7377], ["Dy", 0.3117, 0.9817, 0.6051], ["O", 0.9896, 0.7827, 0.807], ["O", 0.8818, 0.2611, 0.6911], ["Hf", 0.8543, 0.3898, 0.3845], ["O", 0.4635, 0.4118, 0.8889], ["O", 0.6064, 0.6297, 0.7461], ["O", 0.2407, 0.5177, 0.4357], ["O", 0.3366, 0.0673, 0.3064], ["Dy", 0.4507, 0.2599, 0.4651], ["Dy", 0.0141, 0.4358, 0.6353], ["Dy", 0.554, 0.7869, 0.3188], ["O", 0.678, 0.9575, 0.582], ["Hf", 0.3944, 0.9198, 0.4601], ["Dy", 0.4143, 0.5032, 0.6929], ["Dy", 0.7878, 0.1888, 0.7744], ["O", 0.4476, 0.4949, 0.6025], ["O", 0.8666, 0.0215, 0.7722], ["O", 0.5535, 0.125, 0.4449], ["O", 0.7905, 0.7303, 0.585], ["O", 0.626, 0.7214, 0.5018], ["O", 0.5759, 0.4947, 0.4445], ["Dy", 0.2481, 0.8437, 0.2999], ["O", 0.7841, 0.5286, 0.3604], ["Dy", 0.4017, 0.8185, 0.7186], ["O", 0.8939, 0.7585, 0.6994], ["O", 0.4093, 0.7523, 0.4898], ["Dy", 0.7299, 0.5189, 0.7382], ["Hf", 0.9282, 0.6851, 0.6249], ["Dy", 0.5636, 0.3409, 0.6177], ["O", 0.7768, 0.821, 0.8623], ["Dy", 0.3529, 0.1673, 0.7289], ["Dy", 0.252, 0.1891, 0.3456], ["O", 0.4959, 0.29, 0.3713], ["O", 0.2072, 0.7332, 0.7799], ["O", 0.5218, 0.3744, 0.7018], ["O", 0.0604, 0.6577, 0.6785], ["O", 0.1117, 0.0173, 0.7487], ["O", 0.0641, 0.8174, 0.3406], ["O", 0.3227, 0.1983, 0.6211], ["O", 0.1054, 0.1445, 0.5422], ["Dy", 0.7915, 0.3133, 0.5124], ["Dy", 0.8844, 0.9624, 0.573], ["O", 0.1602, 0.3462, 0.6482], ["Dy", 0.5072, 0.7465, 0.5798], ["O", 0.0848, 0.2743, 0.3638], ["O", 0.3185, 0.6631, 0.3108], ["O", 0.2653, 0.3066, 0.7471], ["Dy", 0.872, 0.1025, 0.3373], ["Dy", 0.5999, 0.3113, 0.8492], ["O", 0.2131, 0.1429, 0.4323], ["O", 0.3706, 0.8967, 0.3818], ["Dy", 0.2642, 0.2878, 0.8365], ["O", 0.0286, 0.34, 0.7846], ["O", 0.3389, 0.0392, 0.5128], ["Hf", 0.7225, 0.1105, 0.6392], ["O", 0.8554, 0.4962, 0.458], ["O", 0.9641, 0.5619, 0.5655], ["O", 0.5375, 0.8082, 0.7904], ["Dy", 0.1711, 0.6349, 0.5254], ["O", 0.8548, 0.2604, 0.5857], ["Dy", 0.5691, 0.6292, 0.8327], ["Hf", 0.2137, 0.4902, 0.3569], ["O", 0.1738, 0.7957, 0.4666], ["Dy", 0.9018, 0.8217, 0.2927], ["Dy", 0.0901, 0.2629, 0.4664], ["O", 0.3665, 0.4326, 0.3496], ["H", 0.5438, 0.0014, 0.2468], ["H", 0.078, 0.1001, 0.2488], ["H", 0.1088, 0.8805, 0.205], ["H", 0.7467, 0.9638, 0.2328], ["H", 0.7033, 0.1145, 0.8911], ["H", 0.8072, 0.7774, 0.89], ["H", 0.5664, 0.8868, 0.8147], ["H", 0.4344, 0.4221, 0.9249]]}, "definitions": "The barrier for holes is the channel's valence edge less the insulator's, and that for electrons is the insulator's conduction edge less the channel's. By our own rule, the glass's valence edge passes over one filled level for every 20 anions, which in oxides usually puts it 0.2 to 0.7 eV under the highest, and with nitrogen can put it further. Its conduction edge passes over up to as many empty levels that are spread over fewer than ten atoms.", "run_times": ["r²SCAN and HSE06 on the channel in our DFT code, 2 runs (3 to 12 atoms): 8 to 30 s each on 16 vCPUs (AMD EPYC, Intel Xeon).", "melt, quench and vibrations of the glass with PET-MAD, 6 runs (98 atoms): 1,525 to 2,389 s each on 4 vCPUs (AMD EPYC).", "r²SCAN relaxation of the glass in our DFT code, 6 runs (98 atoms): 122 to 829 s each on 16 vCPUs (AMD EPYC).", "levels of the glass in our DFT code, once with HSE06 and twice with dielectric-dependent PBE0, 6 runs (98 atoms): 315 to 816 s each on 16 vCPUs (AMD EPYC, Intel Xeon).", "melt and quench of the film with PET-MAD, 16 runs (118 atoms): 1,806 to 2,232 s each on 4 vCPUs (AMD EPYC).", "relaxation of the sheet on the film with PET-MAD and D3, 16 runs (154 atoms): 450 to 944 s each on 4 vCPUs (AMD EPYC).", "r²SCAN+rVV10 relaxation of the stack in our DFT code, 16 runs (154 atoms): 80 to 267 s each on 16 vCPUs (AMD EPYC, Intel Xeon)."]}